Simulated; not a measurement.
{"formula": "TiO", "space_group": "C2/m", "property": "magnetic ground state among collinear orders", "method": {"name": "r²SCAN", "program": "dft", "known_error": "On oxides and halides that come out as metals without a U in our tests, it told rightly whether a magnet has a net moment or is an antiferromagnet in 25 of 44, and gave moments to 32 of 38 that have no magnetic order."}, "notes": ["The moments are spins alone, and a site's is that within a sphere whose radius is about 0.4 of its atom's shortest bond.", "A label such as Ti2 counts that element's sites, in the structure's order.", "A real form can lie above another if it is made at high pressure or temperature. DFT can also misrank two forms, as r²SCAN puts rutile above anatase, and hcp Co above bcc.", "Without a U, r²SCAN can turn an insulating oxide or halide with moments into a metal.", "r²SCAN can give a metal moments that are too large, or that the real one lacks, and can choose the wrong order."], "caution": "Some of these results are doubtful; see the notes after them.", "values": {"magnetic_order": "antiferromagnetic", "kind_of_order_is_decided_in_this_method": false, "net_moment_μB_per_formula_unit": 0.0, "site_moments_μB": {"Ti2": [0.23, -0.23], "Ti3": [0.12, -0.12]}, "list_of_orders": [{"order": "the ground state's order (spins opposed in half of the Ti2–Ti2 pairs at 3.05 Å, all at 4.08 Å and all at 4.13 Å)", "energy_meV_per_magnetic_atom": -1.9}, {"order": "no moments", "energy_meV_per_magnetic_atom": 0}]}, "structure": {"cell": {"a": 9.301, "b": 4.128, "c": 5.849, "beta": 107.59}, "sites": [["Ti", "2a", 0, 0, 0], ["Ti", "4i", 0.3416, 0, 0.6789], ["Ti", "4i", 0.3557, 0, 0.1718], ["O", "2d", 0, 0.5, 0.5], ["O", "4i", 0.1772, 0, 0.3304], ["O", "4i", 0.1742, 0, 0.8476]], "relaxed_in": "r²SCAN", "starting_structure": "a measured one from the Crystallography Open Database"}, "ground_state": {"method": "r²SCAN", "program": "dft", "energy_above_hull_meV_per_atom": 55}, "notes_on_the_results": {"notes": ["By their coarse meshes of k-points, the list's energies can be several meV off.", "The crystal lies 55 meV per atom above another structure of this formula, one from the Materials Project in space group P-62m.", "The magnetic order is undecided, since the lowest states are too close to rank with confidence. The values are for one of them. Spins are parallel out to 2.68 Å, and opposed in all of the Ti2–Ti3 pairs at 2.85 Å and in all at 3.01 Å. The pairs that O bridges at over 140° are Ti–O–Ti at 3.96 to 4.13 Å (165 to 180°), all opposed.", "This is the lowest state found from 12 collinear starts. The list's distances and energies, per magnetic atom, are from rougher runs with fewer k-points, on the structure relaxed from parallel spins. With the two compared states relaxed and with the full k-points, this state lies 2.5 meV per magnetic atom below the state without moments. The atoms that count as magnetic here are 4/5 of the Ti."]}}